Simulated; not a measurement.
{"title": "A matched pair for the selective deposition of Ru: Ru(PhEt)(Et-chd), with no inhibitor, on Ru(0001) and on bare Al₂O₃", "precursor": "Ru(PhEt)(Et-chd) [(1-ethyl-1,4-cyclohexadiene)(ethylbenzene)ruthenium]", "co-reactant": "H₂ [hydrogen]", "series": ["Selective deposition: each precursor, with no inhibitor, on two surfaces. The first is bare Ru(0001), and the second is bare amorphous Al₂O₃", "Selective deposition: Ru(PhEt)(Et-chd) [(1-ethyl-1,4-cyclohexadiene)(ethylbenzene)ruthenium], with no inhibitor, on two surfaces. The first is bare Ru(0001), and the second is each member in turn"], "method": "Plane-wave PAW DFT, on periodic slabs. Learned potentials quenched any glass and proposed the poses and paths, and r²SCAN+rVV10 refined the lowest, so it gives the structures, bond lengths and charges. The other functionals' energies are single points on those structures, with hybrids only where the slab has a gap. A lower pose or path may exist, and only a few sorts of first reaction were searched.", "known_errors": "Such calculations failed our test of whether they predict a measured selectivity. A kinetic rule, which we fixed beforehand, turned their energies into a call of growth on one surface, on the other, or with no selectivity. It was right for 22 of 50 published cases (44%), where always saying “no selectivity” is right for 25. Of the 25 selective cases it got 6 and had 3 backwards, and it called 9 of the other 25 selective. Where all the functionals agreed it was right for 19 of 38. On 24 further cases it got 11, as does that same guess. This tests the slabs, the energies and that rule together, and says nothing of any one energy's accuracy. The simpler comparisons of rates that are given here weren't tested themselves, and neither they nor the methods' agreement should be read as a forecast of whether or where a film grows. Each surface is one small, ideal patch, which is taken to stay as it is. A rate is that of the most reactive site that was found, however scarce, so a face with few such sites can seem as reactive as one with many. Steps, grain boundaries, dirt, later reactions, the precursor's decomposition in the gas and the growth of nuclei are left out, so a ratio of first steps' rates isn't a film's selectivity. This method's transition states missed our check against measurements: r²SCAN+rVV10 put 18 of 19, mostly of small molecules on silicon and metals, lower against the gas than experiments do, and was off by 0.38 eV on average (76% of their mean size, or 3.7 decades in a rate at 250 °C), and rev-vdW-DF2 by 0.30 eV (59%). A second check judged r²SCAN+rVV10's mean errors by pass marks that we fixed beforehand. Its measurements are mostly of small molecules, and its desorptions mostly of weakly bound ones, near 200 K. The 55 free-energy barriers to desorption from metals were 22% off, mostly too high, which passes, but is no better than guessing one value for all (rev-vdW-DF2 was 30% off, mostly too low, and misses). Without Au and Ag r²SCAN+rVV10's error is 32%, which would miss. The 31 on bare oxides and graphite were 18% off, which passes (rev-vdW-DF2 was 29% off, and misses). The 20 prefactors of desorption were 1.5 decades off, mostly too high, which only just passes, but is no better than guessing one value for all. The 16 free-energy barriers to a first reaction on metals were 26% off, mostly too low, which misses (rev-vdW-DF2 was 26% off, mostly too low, and misses). The 14 free-energy barriers to a layer's decomposition on metals were 51% off, mostly too high, which misses, and is no better than guessing one value for all (rev-vdW-DF2 was 50% off, and misses). The worst was four times too high, in a perfect layer that left its fragments no free site, and 3 more layers gave no value. The 10 chances that a precursor reacts at a collision were 4.2 decades off, too high in 8, which misses, and is no better than guessing one value for all (rev-vdW-DF2 was 4.0 decades off, too high in 8, and misses). About half of those references are our estimates from the dose that saturates a face, whereas the calculation is for its best site. The 12 chances that H₂ or CH₄ reacts at a collision with a metal were 1.6 decades off, too high in 12, which passes (rev-vdW-DF2 was 1.0 decades off, too high in 10, and passes). The 43 full layers' densities were 27% off, which misses. On metals the outcome was right for 42 of 43 molecules that react on heating, and 18 of 27 that leave whole, which misses. Another 5 of its slowest cases hadn't ended. No rate was checked for a precursor of Mo, Ru or Hf, on a native oxide, or for any precursor on a layer. ", "definitions": "Energies are electronic ones, in eV, with no zero-point term. A binding energy, a top and a reaction energy count from the surface and the molecule apart, and are negative where they lie lower. A reaction's top is its highest saddle, or what stands in for one, and its products may lie higher still. Its barrier is that top above the whole molecule's bound state, as it's given. No barrier was searched between that state and the gas or a path's start, so the desorption barrier is taken as the binding's size. A reaction's values are those of the site where its path was followed, and its product may lie lower at another. A table of the fastest reaction's rates takes each method's own fastest at each temperature. A star marks what is bound to the surface, and ·H a molecule or ligand that has taken up a hydrogen.", "rates": {"about": "Rates are by transition-state theory, from each named method's energies on r²SCAN+rVV10's structures, with a value for each temperature. The spread is the range of the methods' logarithms. rev-vdW-DF2 and optB88-vdW are close kin, so their agreement shows little. Gases are ideal, with their translation, rigid rotation, symmetry number and spin. Calculated vibrations are r²SCAN+rVV10's harmonic ones, of the whole molecule and of the surface's light atoms that it engages. A small imaginary one counts as real, and any under 50 cm⁻¹ is raised to that. Estimated vibrations come from a rule of ours, which turns a gas's rigid motions into soft vibrations and is fitted to calculated ones, so their prefactors are only typical ones. On 919 calculated states, most of them outside that fit, it misses the free energy's thermal part by 12% on average (about 13-fold in a rate at 280 °C), and by far more with bulky ligands, so it's shifted to match a like calculated state where there is one. Every site is taken to cover 0.2 nm², to match the calculated one, to ignore its neighbours and to trap each molecule that strikes it while it's empty. Desorption follows from that by detailed balance. “At once” marks a constant over kT/h, about 10¹³ s⁻¹, where this theory fails and no spread is given. A reaction's rate is how fast an unreacted site is converted for good, if that were its only reaction. A product can fall back until its by-product leaves, or until a further step uses it up, which is assumed to take a second. Only the time that a site spends unreacted is counted, so a rate can exceed that step's. An H atom that splits off an arriving molecule on a metal is assumed not to return. The rate includes the wait for a molecule, so it can't exceed the collisions, and methods that all reach that limit may still differ on the barrier. Tunnelling, other conformers and a weakly bound molecule's free gliding are left out, so the spread isn't the whole error. These are single steps on an ideal face, and not rates of growth.", "celsius": [150, 250, 350], "pressures_Pa": {"precursor": 10, "co-reactant": 100}}, "surfaces": {"Ru(0001)": {"is": "bare Ru(0001)", "work_function_eV": {"r²SCAN+rVV10": 5.15}}, "bare Al₂O₃": {"is": "bare amorphous Al₂O₃", "note": "This is one patch of 1.1 nm² of one glass, whose sites differ from each other and from other patches'.", "slab's_band_edges_from_the_vacuum_eV": {"r²SCAN+rVV10": {"highest_filled": -7.2, "lowest_empty": -2.87}, "HSE06-D3(BJ)": {"highest_filled": -8.03, "lowest_empty": -2.64}}}}, "precursor_on_the_clean_surfaces": {"Ru(0001)": {"cell": "1.01 nm², 64 atoms before the gas, 3×3 k-points and 510 eV", "doubts": ["Some of these results are doubtful; see the notes after them."], "whole_molecule": {"held_by": "4 bonds between its Ru and the face's Ru and 4 bonds between its C and the face's Ru", "shortest_distances_Å": {"its Ru to the face's Ru": 2.38, "its C to the face's Ru": 2.14}, "its_most_stretched_bond": "Ru–C, by 91%", "bader_charge_of_the_bound_molecule_e": -0.54, "binding_energy_eV": {"r²SCAN+rVV10": -3.4, "rev-vdW-DF2": -2.82, "optB88-vdW": -2.79, "spread": "0.61 eV (18%)"}, "vibrations": "calculated", "desorption": {"log10_prefactor_per_second_at_250_C": 18.6, "log10_rate_constant_per_second": {"r²SCAN+rVV10": [-23.3, -15.2, -9.8], "rev-vdW-DF2": [-16.3, -9.6, -5.1], "optB88-vdW": [-16.0, -9.3, -4.9], "spread": [7.3, 5.9, 4.9]}}}, "fastest_reaction_by_r²SCAN+rVV10_at_250_C": {"equation": "Ru(PhEt)(Et-chd) → Ru(PhEt)* + Et-chd*", "doubts": ["Some of these results are doubtful; see the notes after them."], "sort": "scission of its Ru–Et-chd bond", "lengths_at_its_top_Å": {"Ru–C, parting": 2.86}, "bader_charge_of_the_gas's_atoms_at_its_end_e": -0.43, "barrier_eV": {"r²SCAN+rVV10": 1.29, "rev-vdW-DF2": 1.16, "optB88-vdW": 0.97, "spread": "0.32 eV (25%)"}, "top_eV": {"r²SCAN+rVV10": -2.11, "rev-vdW-DF2": -1.66, "optB88-vdW": -1.82, "spread": "0.45 eV (21%)"}, "reaction_energy_eV": {"r²SCAN+rVV10": -4.92, "rev-vdW-DF2": -4.2, "optB88-vdW": -4.24, "spread": "0.72 eV (15%)"}, "vibrations": "calculated", "log10_prefactor_per_second_at_250_C": 14.5, "notes_on_the_results": {"doubts": ["Its saddle is that of one stage of the reaction, and wasn't joined to the reactants and the product, so a higher one may lie on the way.", "On its path the molecule comes near its periodic image, so the values include that contact."]}}, "log10_rate_of_the_fastest_reaction_per_site_per_second": {"r²SCAN+rVV10": [-2.0, 1.2, 3.3], "rev-vdW-DF2": [-0.3, 2.5, 3.9], "optB88-vdW": [1.9, 3.9, 4.1], "spread": [3.9, 2.7, 0.8]}, "notes_on_the_results": {"doubts": ["The bound molecule comes within 2.3 Å of its periodic image, so its energy includes that contact.", "The bound molecule has a bond far longer than in the gas (Ru–C, by 91%), so it's only loosely called whole. Its binding, and the barriers that count from it, are those of a molecule that has already opened or partly come apart."]}}, "bare Al₂O₃": {"cell": "1.11 nm², 99 atoms before the gas, 1×1 k-points and 540 eV", "doubts": ["Some of these results are doubtful; see the notes after them."], "whole_molecule": {"held_by": "1 bond between its Ru and the face's Al", "shortest_distances_Å": {"its Ru to the face's Al": 2.59}, "its_most_stretched_bond": "Ru–C, by 4%", "bader_charge_of_the_bound_molecule_e": 0.13, "binding_energy_eV": {"r²SCAN+rVV10": -1.79, "rev-vdW-DF2": -1.73, "optB88-vdW": -2.09, "HSE06-D3(BJ)": -1.98, "ωB97M-V": -2.1, "spread": "0.37 eV (21%)"}, "vibrations": "calculated", "desorption": {"log10_prefactor_per_second_at_250_C": 18.9, "log10_rate_constant_per_second": {"r²SCAN+rVV10": [-0.6, 3.2, 5.7], "rev-vdW-DF2": [0.2, 3.8, 6.2], "optB88-vdW": [-4.2, 0.2, 3.2], "HSE06-D3(BJ)": [-2.8, 1.4, 4.2], "ωB97M-V": [-4.3, 0.2, 3.2], "spread": [4.5, 3.6, 3.0]}}}, "fastest_reaction_by_r²SCAN+rVV10_at_250_C": {"equation": "Ru(PhEt)(Et-chd) → Ru(PhEt)* + Et-chd (one of its paths)", "doubts": ["Some of these results are doubtful; see the notes after them."], "sort": "loss of its Et-chd to the gas", "lengths_at_its_top_Å": {"Ru–C, parting": 3.8, "Ru–O, forming": 2.1}, "barrier_eV": {"r²SCAN+rVV10": 1.91, "rev-vdW-DF2": 2.01, "optB88-vdW": 1.82, "HSE06-D3(BJ)": 1.79, "ωB97M-V": 1.9, "spread": "0.22 eV (12%)"}, "top_eV": {"r²SCAN+rVV10": 0.12, "rev-vdW-DF2": 0.28, "optB88-vdW": -0.28, "HSE06-D3(BJ)": -0.19, "ωB97M-V": -0.21, "spread": "0.56 eV (467%)"}, "reaction_energy_with_the_by_product_in_the_gas_eV": {"r²SCAN+rVV10": 0.25, "rev-vdW-DF2": 0.38, "optB88-vdW": 0.17, "HSE06-D3(BJ)": -0.01, "ωB97M-V": 0.01, "spread": "0.39 eV (156%)"}, "desorption_barrier_of_the_by_product_eV": {"r²SCAN+rVV10": 0.93, "rev-vdW-DF2": 0.86, "optB88-vdW": 1.17, "HSE06-D3(BJ)": 1.08, "ωB97M-V": 1.08, "spread": "0.31 eV (33%)"}, "vibrations": "calculated", "log10_prefactor_per_second_at_250_C": 15.7, "notes_on_the_results": {"doubts": ["Its saddle is very loose, or another motion's.", "On its path the molecule comes near its periodic image, so the values include that contact."]}}, "log10_rate_of_the_fastest_reaction_per_site_per_second": {"r²SCAN+rVV10": [-6.8, -2.5, -1.2], "rev-vdW-DF2": [-7.9, -3.6, -2.4], "optB88-vdW": [-6.2, -1.7, 1.1], "HSE06-D3(BJ)": [-5.3, -1.3, 1.1], "ωB97M-V": [-6.6, -2.3, 0.5], "spread": [2.6, 2.3, 3.5]}, "other_reactions": [{"equation": "Ru(PhEt)(Et-chd) → Ru(PhEt)* + Et-chd (one of its paths)", "doubts": ["Some of these results are doubtful; see the notes after them."], "r²SCAN+rVV10": {"top_eV": 0.57, "reaction_energy_with_the_by_product_in_the_gas_eV": 0.53}, "notes_on_the_results": {"doubts": ["Its saddle is that of one stage of the reaction, and wasn't joined to the reactants and the product, so a higher one may lie on the way."]}}], "notes_on_the_results": {"doubts": ["The bound molecule comes within 2.7 Å of its periodic image, so its energy includes that contact.", "The face has rearranged under the bound molecule, in that 1 of its Al–O bonds parted. The binding includes that, and no barrier to it was searched for."]}}}, "co_reactant_on_the_clean_surface": {"Ru(0001)": {"cell": "1.01 nm², 64 atoms before the gas, 3×3 k-points and 510 eV", "doubts": ["Some of these results are doubtful; see the notes after them."], "whole_molecule": {"held_by": "2 bonds between its H and the face's Ru", "shortest_distances_Å": {"its H to the face's Ru": 1.7}, "its_most_stretched_bond": "H–H, by 28%", "bader_charge_of_the_bound_molecule_e": -0.07, "binding_energy_eV": {"r²SCAN+rVV10": -0.68, "rev-vdW-DF2": -0.51, "optB88-vdW": -0.43, "spread": "0.25 eV (37%)"}, "vibrations": "calculated", "desorption": {"log10_prefactor_per_second_at_250_C": 14.7, "log10_rate_constant_per_second": {"r²SCAN+rVV10": [7.1, 8.5, 9.5], "rev-vdW-DF2": [9.1, 10.2, 10.9], "optB88-vdW": [10.1, 11.0, 11.6], "spread": [3.0, 2.5, 2.1]}}}, "fastest_reaction_by_r²SCAN+rVV10_at_250_C": {"equation": "H₂ → H* + H*", "doubts": ["Some of these results are doubtful; see the notes after them."], "sort": "scission of its H–H bond", "lengths_at_its_top_Å": {"H–H, parting": 1.17}, "bader_charge_of_the_gas's_atoms_at_its_end_e": -0.56, "barrier_eV": {"r²SCAN+rVV10": 0.02, "rev-vdW-DF2": 0.03, "optB88-vdW": 0.04, "spread": "0.02 eV"}, "top_eV": {"r²SCAN+rVV10": -0.66, "rev-vdW-DF2": -0.48, "optB88-vdW": -0.38, "spread": "0.28 eV (42%)"}, "reaction_energy_eV": {"r²SCAN+rVV10": -1.38, "rev-vdW-DF2": -1.17, "optB88-vdW": -1.04, "spread": "0.34 eV (25%)"}, "vibrations": "calculated", "notes_on_the_results": {"doubts": ["By r²SCAN+rVV10 at 250 °C its H could return within a second, so its rate holds only if that H is carried off."]}}, "log10_rate_of_the_fastest_reaction_per_site_per_second": {"r²SCAN+rVV10": [6.3, 6.2, 6.2], "rev-vdW-DF2": [6.3, 6.2, 6.2], "optB88-vdW": [6.3, 6.2, 6.2], "spread": [0.0, 0.0, 0.0]}, "notes_on_the_results": {"doubts": ["The bound molecule has a bond far longer than in the gas (H–H, by 28%), so it's only loosely called whole."]}}}, "comparison": {"about": "These are calculated steps on ideal slabs, and no forecast of whether or where a film grows, even where the methods agree. A rule that we built on such steps called 22 of 50 published cases of selective deposition rightly (44%), where always saying “no selectivity” gets 25. What follows comes from the same states as the rates above. The precursor's uptake is how often an empty site gains it for at least a second. Where the bound molecule stays that long, every collision is assumed to count, less any that a calculated saddle before that state turns back. Otherwise it's the collisions times the chance of its likeliest reaction that leaves its central atom there. It has a range where a product can fall back or carry that atom off, or where the whole molecule, if it ignored its neighbours, would fill most sites but leaves within a second, as the further step that uses that state up takes a second or no time. Where r²SCAN+rVV10 has a by-product leave within that second, its calculated exit is the further step, and gives no range.", "log10_of_the_precursor's_uptake_on_Ru(0001)_over_that_on_bare Al₂O₃": {"r²SCAN+rVV10": [0.0, "0.0 to 5.6", 5.2], "rev-vdW-DF2": ["0.0 to 8.1", "0.0 to 7.2", 6.5], "optB88-vdW": [0.0, "0.0 to 1.9", "0.0 to 2.0"], "spread": [8.1, 5.3, 6.5]}, "at_250_C": "By r²SCAN+rVV10, on Ru(0001) the precursor binds by 3.4 eV and stays, and is assumed to be taken up at every collision, which is an upper limit, as any barrier on its way in is left out. On Ru(0001) its bound state already has a bond far longer than in the gas, and so is partly reacted. On bare Al₂O₃ the precursor is taken up by reacting (Ru(PhEt)(Et-chd) → Ru(PhEt)* + Et-chd (one of its paths)), at about 10^-2 s⁻¹, or at about 10^4 s⁻¹ if the whole molecule, which fills most sites but leaves within a second, is used up at once. On bare Al₂O₃ that reaction may have an easier way than the one that is given, so the rate may be too low. Its calculated uptake is left undecided between the two by all 3 methods. It's over 1 s⁻¹ on both by optB88-vdW."}}